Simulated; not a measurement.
{"formula": "MnPd3In2", "space_group": "P4/mmm", "property": "relaxed structure and formation energy", "method": {"name": "r²SCAN", "program": "dft", "known_error": "On magnetic metals in our tests, it missed measured formation enthalpies by 0.08 eV per atom and volumes by 2% on average. Its competing phases and elements may have used any of our builds. Put on one zero, their energies agreed within 0.13 meV per atom in nine of ten, but about one magnetic run in fifty ended in another state."}, "notes": ["A learned potential took the relaxation's first steps, and DFT finished it. No distortion of lower symmetry was looked for, except any that an order of spins or orbitals brings, so the crystal may be unstable against one.", "The hull is built from a list of measured and predicted phases of these elements, in the same method. Most of those were relaxed by a learned potential and then loosely by DFT, which in a few left the potential's cell as it was.", "In our tests the cohesive energies of 22 transition metals missed by 0.4 eV per atom on average, and a compound carries its elements' errors in proportion.", "The states at the Fermi level are averaged over about 0.1 eV.", "A label such as Pd1 counts that element's sites, in the structure's order.", "The formation energy is relative to antiferromagnetic δ-Mn (lower in r²SCAN than its usual form), fcc Pd (ferromagnetic in r²SCAN, unlike the real metal; the moments lower that metal by about 10 meV per Pd atom) and tetragonal In.", "Our list of phases has no other structure of this formula, so none was compared.", "r²SCAN can give a metal moments that are too large, or that the real one lacks, and can choose the wrong order."], "values": {"formation_energy_eV_per_atom": -0.539, "energy_above_hull_meV_per_atom": 27, "cohesive_energy_eV_per_atom": 3.93, "band_gap_eV": 0.0, "states_at_fermi_level_per_eV_per_atom": 0.37, "unenhanced_sommerfeld_coefficient_mJ_per_K2_per_mol_of_atoms": 0.88, "density_g_per_cm3": 10.05, "volume_Å3_per_atom": 16.63, "magnetic_order": "antiferromagnetic", "kind_of_order_is_decided_in_this_method": true, "net_moment_μB_per_formula_unit": 0.0, "dimensions_of_bonding": 3, "is_polar": false, "nearest_neighbours_Å": {"Mn–Pd": 2.73, "Pd–In": 2.8}, "neighbours": {"Mn": "8 Pd at 2.73 Å and 2 In at 3.10 Å", "Pd1": "8 In at 2.83 Å and 6 Pd (4 at 3.24 and 2 at 3.28 Å)", "Pd2": "4 Mn at 2.73 Å, 4 In at 2.80 Å and 6 Pd (1 at 2.97, 4 at 3.24 and 1 at 3.28 Å)", "In": "8 Pd (4 at 2.80 and 4 at 2.83 Å), 1 Mn at 3.10 Å and 5 In (4 at 3.24 and 1 at 3.32 Å)"}, "shortest_distances_of_other_pairs_Å": {"Mn–Mn": 3.24}, "lowest_mixture_of_other_formulas": [{"formula": "Pd2MnIn", "space_group": "Fm-3m", "share_of_atoms": 0.667, "formation_energy_eV_per_atom": -0.563, "structure_is_from": "the Materials Project"}, {"formula": "Pd13In9", "space_group": "P-3m1", "share_of_atoms": 0.175, "formation_energy_eV_per_atom": -0.588, "structure_is_by_analogy": true}, {"formula": "Pd2In3", "space_group": "P-3m1", "share_of_atoms": 0.159, "formation_energy_eV_per_atom": -0.556, "structure_is_from": "the Materials Project"}], "energy_above_that_mixture_meV_per_atom": 27}, "structure": {"cell": {"a": 3.236, "c": 9.528}, "sites": [["Mn", "1a", 0, 0, 0], ["Pd", "1d", 0.5, 0.5, 0.5], ["Pd", "2h", 0.5, 0.5, 0.1557], ["In", "2g", 0, 0, 0.3256]], "relaxed_in": "r²SCAN", "before_relaxation": {"source": "a calculated one from the Alexandria database", "space_group": "P4/mmm", "cell": {"a": 3.26, "c": 9.576}, "sites": [["Mn", "1a", 0, 0, 0], ["Pd", "1d", 0.5, 0.5, 0.5], ["Pd", "2h", 0.5, 0.5, 0.1531], ["In", "2g", 0, 0, 0.3246]]}}, "run_times": {"relaxation_and_ground_state": ["The learned potential PET-OMat, first guess at the structure, which DFT may not use (6 atoms): 11 s on 4 vCPUs (Intel Xeon).", "r²SCAN single point, 11 runs (spin-polarised): from 11 s (6 atoms, 324 k-points, light settings) to 35 s (12 atoms, 200 k-points, light settings) on 4 vCPUs, summing to 3.4 min.", "r²SCAN single point, 2 runs (spin-polarised): 15 s (12 atoms, 484 k-points) and 27 s (24 atoms, 96 k-points, light settings) on 16 vCPUs (AMD EPYC).", "r²SCAN relaxation, 3 runs (spin-polarised, 5 steps): from 11 s (6 atoms, 384 k-points) to 25 s (12 atoms, 484 k-points) on 16 vCPUs (AMD EPYC), summing to 49 s.", "r²SCAN single point with band energies (12 atoms, 484 k-points, bands at 126 k-points, spin-polarised): 23 s on 16 vCPUs (AMD EPYC).", "Together these used 45 vCPU-minutes."]}}